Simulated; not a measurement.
{"formula": "AgAsTeO6", "space_group": "P-31c", "property": "Bader charges", "method": {"name": "r²SCAN, with Bader's analysis of the density", "program": "our DFT code", "known_error": "In our tests on over 100 crystals, our DFT code's and VASP's mean charges of an element differed by 0.01 e in the median, and by about 0.3 e at most, in perchlorates, where our DFT code's match a calculation with all the electrons."}, "notes": ["A Bader charge is not an oxidation state: in a salt it's usually smaller, and in an alloy it also counts how the atoms share the space.", "Our own script averages the atoms' charges, and gives any maximum of the density on a bond between two like atoms of a non-metal or metalloid to those atoms.", "The values leave out spin–orbit coupling.", "The remaining notes are on the crystal's structure and ground state.", "r²SCAN puts Cu's and Ag's filled d levels too high, so such a compound's gap is typically 0.8 to 1.5 eV too narrow, and can close."], "structure": {"cell": {"a": 5.023, "c": 10.606}, "sites": [["Ag", "2b", 0, 0, 0], ["As", "2c", "1/3", "2/3", 0.25], ["Te", "2d", "2/3", "1/3", 0.25], ["O", "12i", 0.0135, 0.3848, 0.1504]], "relaxed_in": "r²SCAN", "starting_structure": "a calculated one from the Alexandria database"}, "values": {"mean_charges_e": {"Ag": 0.8, "As": 2.82, "Te": 3.38, "O": -1.17}, "mean_basin_volumes_Å3": {"Ag": 19.0, "As": 6.1, "Te": 8.9, "O": 13.7}}, "ground_state": {"method": "r²SCAN", "program": "our DFT code", "energy_above_hull_meV_per_atom": 0, "magnetic_order": "none"}, "run_times": {"this_property": ["Our DFT code, r²SCAN single point with Bader charges (18 atoms, 256 k-points): 24 s on 4 vCPUs (AMD EPYC)."]}}